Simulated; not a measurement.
{"material": "amorphous Zr₇₉Si₂₁ oxide", "family": "optical oxide films and glasses", "design": {"base": "Zr", "second": "Si", "second_percent": 21, "third": null, "third_percent": 0, "fourth": null, "fourth_percent": 0}, "nominal_atomic_percent": {"O": 66.67, "Si": 7.0, "Zr": 26.33}, "method": "The learned potential PET-MAD-S 1.6 cooled 6 melts of about 100 atoms (starting temperature 3300 to 4000 K) at 73 to 89 K/ps, with its pressure corrected to DFT's, to 45% of their starting temperature, and then to 300 K in a few ps. r²SCAN+rVV10 then relaxed each glass's atoms and volume at 0 K. Springs kept the hot anions from pairing. So fast a quench leaves more disorder than a real glass has, and the composition may really crystallise or unmix. VASP then calculated the cells in r²SCAN+rVV10 at one k-point, without spin. A cell counts as relaxed if no force is over 0.15 eV/Å. A learned potential proposes how the ions follow a strain or a field, and directions in which it slides are pinned. That can leave one cell's modulus a fifth too high. The moduli are Voigt's averages, an upper bound. Neighbours are counted within 1.32 times the cation's usual distance to its three nearest anions, and their means are over the cations. The mean bond length averages each kind of bond's median. The formation energy is from the elements' crystals and molecules, whose runs had their own cutoff and k-meshes, with no correction. The electrons' responses are plain r²SCAN's. The spectrum is of independent electrons on a finer mesh, with the empty bands raised by HSE06's shift. Tauc's line is fitted where α is 30,000 to 200,000 per cm, and no gap is given where it ends well below the cells' lowest transitions. The index is at 633 nm, from ε∞ in a finite field, with that spectrum's dispersion.", "check_against_measurements": {"summary": "Against measurements on dense films and bulk glasses of oxides and oxynitrides, this method's mean error, and its root-mean-square error in a change, were: density 1% low and 5% (45 cases); Young's modulus 18% low and 21% (29 cases); index 1% high and 3% (34 cases); dielectric constant κ 3% low and 37% (76 cases); Tauc gap 13% low and 23% (31 cases, and 1 with no value). Over amorphous materials of all sorts, they were 1% high and 2% for 50 bond lengths, and 1% high and 13% for 53 coordination numbers. No formation energy or thermal conductivity was compared.", "properties": {"density": {"bar": "met", "least_change_taken_as_resolved": "12%"}, "Young's modulus": {"bar": "missed, with an error in a change of 21% (23% among films), against a bar of 11% and 64% for predicting no change", "least_change_taken_as_resolved": "26%"}, "refractive index": {"bar": "missed, with an error in a change of 4.1% among films, against a bar of 3.5% and 19% for predicting no change", "least_change_taken_as_resolved": "7%"}, "dielectric constant κ": {"bar": "missed, with an error in a change of 37% (45% among films), against a bar of 15% and 90% for predicting no change", "least_change_taken_as_resolved": "57%"}, "Tauc gap": {"bar": "missed, with an error in a change of 23%, against a bar of 9% and 39% for predicting no change", "least_change_taken_as_resolved": "26%"}, "mean bond length": {"bar": "missed, with an error in a change of 2.7% among films, against a bar of 2% and 22% for predicting no change", "least_change_taken_as_resolved": "4%"}, "mean coordination number": {"bar": "missed, with an error in a change of 13% (15% among films), against a bar of 10% and 69% for predicting no change", "least_change_taken_as_resolved": "17%"}}}, "known_limit": "In the comparison with measurements, five of nine films with much La or Zr had a calculated κ of 1.6 to 1.8 times the measured one, though two of LaLuO₃ had a third too little. So a rise in κ that comes from adding either may not be real.", "density_g_per_cm3": {"mean": 4.884, "standard_error": 0.026, "cells": 6}, "youngs_modulus_gpa": {"mean": 120.077, "standard_error": 5.146, "cells": 6}, "refractive_index": {"mean": 2.062, "standard_error": 0.008, "cells": 4}, "static_dielectric_constant": {"mean": 19.157, "standard_error": 0.348, "cells": 4}, "tauc_gap_ev": {"mean": 5.328, "standard_error": 0.015, "cells": 4}, "mean_coordination": {"mean": 5.93, "standard_error": 0.02, "cells": 6}, "mean_bond_length_angstrom": {"mean": 2.063, "standard_error": 0.002, "cells": 6}, "formation_energy_ev_per_atom": {"mean": -3.494, "standard_error": 0.003, "cells": 6}, "reuss_lower_bound_on_youngs_modulus_gpa": 105.77, "neighbours": {"O": {"Si": {"number": 0.427, "median_distance_angstrom": 1.634}, "Zr": {"number": 2.538, "median_distance_angstrom": 2.136}}, "Si": {"O": {"number": 4.048, "median_distance_angstrom": 1.634}}, "Zr": {"O": {"number": 6.433, "median_distance_angstrom": 2.136}}}, "spectrum": {"note": "Near and below the gap it includes the defect states that so fast a quench leaves.", "photon_energy_ev": [4.3, 4.8, 5.3, 5.8, 6.3, 6.8, 7.3, 7.8, 8.3], "epsilon_2": [0.0, 0.0, 0.026, 0.477, 1.927, 3.499, 4.621, 4.919, 4.951]}, "notes_on_the_results": {"remarks": ["HSE06's highest filled and lowest empty levels at Γ, which may be a defect's, lie 5.26, 5.18, 5.26, 5.06 eV apart in the cells. It puts the six levels on each side of the gap 1.15 eV further apart, on average, than r²SCAN does.", "Tauc's line is fitted to the cells' mean r²SCAN spectrum of independent electrons, raised by that much, where α is 30,000 to 200,000 cm⁻¹. α first reaches 10,000 cm⁻¹ at 5.50 eV and 100,000 cm⁻¹ at 6.00 eV.", "The cells' own indices are 2.041, 2.061, 2.068, 2.079, and those cells' mean density is 4.871 g/cm³."]}, "run_times": ["melt and quench on the learned potential PET-MAD-S 1.6 (with VASP's single points, to correct its pressure), 6 runs (99 to 102 atoms): 4,389 to 5,140 s each on 4 vCPUs (AMD EPYC).", "r²SCAN+rVV10 relaxation in VASP, 6 runs (99 to 102 atoms): 283 to 779 s each on 16 vCPUs (AMD EPYC, Intel Xeon).", "r²SCAN response to a field in VASP, 4 runs (99 to 102 atoms): 1,019 to 2,100 s each on 16 vCPUs (AMD EPYC, Intel Xeon).", "r²SCAN+rVV10 force constants in VASP, 4 runs (99 to 102 atoms): 545 to 662 s each on 16 vCPUs (AMD EPYC).", "r²SCAN+rVV10 elastic constants in VASP, 6 runs (99 to 102 atoms): 671 to 1,063 s each on 16 vCPUs (AMD EPYC, Intel Xeon).", "HSE06 levels in VASP, 4 runs (99 to 102 atoms): 250 to 299 s each on 16 vCPUs (AMD EPYC).", "r²SCAN optical spectrum in VASP, 4 runs (99 to 102 atoms): 517 to 1,470 s each on 16 vCPUs (AMD EPYC)."]}